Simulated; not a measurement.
{"formula": "Ba6Rh2PdAu", "space_group": "R3", "property": "relaxed structure and formation energy", "method": {"name": "r²SCAN", "program": "dft", "known_error": "On alloys and other crystals with few anions or none in our tests, it missed measured formation enthalpies by 0.05 eV per atom and volumes by 1.5% on average. Its competing phases and elements may have used any of our builds. Put on one zero, their energies agreed within 0.13 meV per atom in nine of ten, but about one magnetic run in fifty ended in another state."}, "notes": ["A learned potential took the relaxation's first steps, and DFT finished it. No distortion of lower symmetry was looked for, except any that an order of spins or orbitals brings, so the crystal may be unstable against one.", "The values with spin–orbit coupling rest on a further run, with no atom moved. All the others leave it out.", "The hull is built from a list of measured and predicted phases of these elements, in the same method. Most of those were relaxed by a learned potential and then loosely by DFT, which in a few left the potential's cell as it was.", "In our tests the cohesive energies of 22 transition metals missed by 0.4 eV per atom on average, and a compound carries its elements' errors in proportion.", "The states at the Fermi level are averaged over about 0.1 eV.", "A label such as Ba1 counts that element's sites, in the structure's order.", "The formation energy is relative to bcc Ba, fcc Rh, fcc Pd (ferromagnetic in r²SCAN, unlike the real metal; the moments lower that metal by about 10 meV per Pd atom) and fcc Au.", "Our list of phases has no other structure of this formula, so none was compared."], "values": {"formation_energy_eV_per_atom": -0.351, "energy_above_hull_meV_per_atom": 61, "cohesive_energy_eV_per_atom": 3.41, "band_gap_eV": 0.0, "states_at_fermi_level_per_eV_per_atom": 0.66, "unenhanced_sommerfeld_coefficient_mJ_per_K2_per_mol_of_atoms": 1.55, "density_g_per_cm3": 5.69, "volume_Å3_per_atom": 38.92, "magnetic_order": "none", "formation_energy_with_spin_orbit_eV_per_atom": -0.344, "band_gap_with_spin_orbit_eV": 0.0, "states_at_fermi_level_with_spin_orbit_per_eV_per_atom": 0.67, "dimensions_of_bonding": 3, "is_polar": true, "nearest_neighbours_Å": {"Ba–Rh": 3.01, "Ba–Pd": 3.18, "Ba–Au": 3.28}, "neighbours": {"Ba1": "2 Rh at 3.03 and 3.20 Å, 1 Pd at 3.18 Å and 1 Au at 3.32 Å", "Ba2": "2 Rh at 3.01 and 3.19 Å, 1 Pd at 3.20 Å and 1 Au at 3.28 Å", "Rh1": "6 Ba (3 at 3.01 and 3 at 3.20 Å) [octahedron, angles 86 to 95°]", "Rh2": "6 Ba (3 at 3.03 and 3 at 3.19 Å) [octahedron, angles 82 to 94°]", "Pd": "6 Ba (3 at 3.18 and 3 at 3.20 Å) [octahedron, angles 82 to 100°]", "Au": "6 Ba (3 at 3.28 and 3 at 3.32 Å) [octahedron, angles 82 to 101°]"}, "lowest_mixture_of_other_formulas": [{"formula": "Ba5RhAu2", "space_group": "Pbam", "share_of_atoms": 0.4, "formation_energy_eV_per_atom": -0.512, "structure_is_by_analogy": true}, {"formula": "BaPd", "space_group": "P6_3/mmc", "share_of_atoms": 0.2, "formation_energy_eV_per_atom": -0.589, "structure_is_from": "the Materials Project"}, {"formula": "BaRh", "space_group": "R-3m", "share_of_atoms": 0.2, "formation_energy_eV_per_atom": -0.223, "structure_is_from": "Alexandria"}, {"formula": "Ba3Rh", "space_group": "C2/m", "share_of_atoms": 0.2, "formation_energy_eV_per_atom": -0.224, "structure_is_by_analogy": true}], "energy_above_that_mixture_meV_per_atom": 61}, "structure": {"cell": {"a": 7.878, "c": 21.724}, "sites": [["Ba", "9b", 0.005, 0.3602, 0], ["Ba", "9b", 0.0108, 0.6345, 0.5026], ["Rh", "3a", 0, 0, 0.242], ["Rh", "3a", 0, 0, 0.7406], ["Pd", "3a", 0, 0, 0.9321], ["Au", "3a", 0, 0, 0.4338]], "relaxed_in": "r²SCAN", "before_relaxation": {"source": "a calculated one from the Alexandria database", "space_group": "R3", "cell": {"a": 7.951, "c": 22.006}, "sites": [["Ba", "9b", 0.0024, 0.3529, 0], ["Ba", "9b", 0.0074, 0.6384, 0.5023], ["Rh", "3a", 0, 0, 0.2492], ["Rh", "3a", 0, 0, 0.7464], ["Pd", "3a", 0, 0, 0.9274], ["Au", "3a", 0, 0, 0.4296]]}}, "notes_on_the_results": {"notes": ["No lower state came from starting with parallel spins."]}, "run_times": {"relaxation_and_ground_state": ["The learned potential PET-MAD, first guess at the structure, which DFT may not use (10 atoms): 10 s on 4 vCPUs (AMD EPYC).", "r²SCAN single point, 2 runs (10 atoms): 16 s (98 k-points, light settings) and 48 s (3×3×3 k-mesh, spin-polarised) on 4 vCPUs (AMD EPYC).", "r²SCAN single point, 2 runs (10 atoms, 98 k-points, spin-polarised, light settings): 8 to 21 s each on 16 vCPUs (AMD EPYC).", "r²SCAN relaxation, 2 runs (10 atoms): 21 s (100 k-points, 6 steps) and 26 s (245 k-points, 3 steps) on 16 vCPUs (AMD EPYC).", "r²SCAN single point with band energies (10 atoms, 5×5×5 k-mesh, bands at 112 k-points): 25 s on 16 vCPUs (AMD EPYC).", "r²SCAN single point with density of states (10 atoms, 4×4×4 k-mesh, 8×8×8 k-mesh for the density of states): 17 s on 16 vCPUs (AMD EPYC).", "r²SCAN+SOC single point with density of states (10 atoms, 4×4×4 k-mesh, 8×8×8 k-mesh for the density of states): 56 s on 16 vCPUs (AMD EPYC).", "Together these used 51 vCPU-minutes."]}}